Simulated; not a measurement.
{"formula": "Hf6CoZn2", "space_group": "P-62m", "property": "relaxed structure and formation energy", "method": {"name": "r²SCAN", "program": "dft", "known_error": "On alloys and other crystals with few anions or none in our tests, it missed measured formation enthalpies by 0.05 eV per atom and volumes by 1.5% on average. Its competing phases and elements may have used any of our builds. Put on one zero, their energies agreed within 0.13 meV per atom in nine of ten, but about one magnetic run in fifty ended in another state."}, "notes": ["A learned potential took the relaxation's first steps, and DFT finished it. No distortion of lower symmetry was looked for, except any that an order of spins or orbitals brings, so the crystal may be unstable against one.", "The values with spin–orbit coupling rest on a further run, with no atom moved and the spins started along c. All the others leave it out.", "The hull is built from a list of measured and predicted phases of these elements, in the same method. Most of those were relaxed by a learned potential and then loosely by DFT, which in a few left the potential's cell as it was.", "In our tests the cohesive energies of 22 transition metals missed by 0.4 eV per atom on average, and a compound carries its elements' errors in proportion.", "The states at the Fermi level are averaged over about 0.1 eV.", "A label such as Hf1 counts that element's sites, in the structure's order.", "The formation energy is relative to hcp Hf, ferromagnetic fcc Co (lower in r²SCAN than its usual form) and hcp Zn.", "Our list of phases has no other structure of this formula, so none was compared.", "r²SCAN puts the magnetic metals Cr, Fe and Co too low in energy beside many of their compounds, so one that has been made can seem unstable, most of all where that element is among its competing phases. In our tests, the formation energies of CoSb, Co₂P, Zr₂Co, HfCo₂, FeGe, FeSi and Cr₃Si lay about 0.1 to 0.2 eV per atom above measured ones, but those of Pt's alloys with Cr or Fe (CrPt₃, FePt, FePt₃ and Fe₃Pt) lay about as far below."], "caution": "Some of these results are doubtful; see the notes after them.", "structure": {"cell": {"a": 7.782, "c": 3.261}, "sites": [["Hf", "3f", 0.3994, 0, 0], ["Hf", "3g", 0.751, 0, 0.5], ["Co", "1a", 0, 0, 0], ["Zn", "2d", "1/3", "2/3", 0.5]], "relaxed_in": "r²SCAN", "before_relaxation": {"source": "a calculated one from the Alexandria database", "space_group": "P-62m", "cell": {"a": 7.849, "c": 3.236}, "sites": [["Hf", "3f", 0.3981, 0, 0], ["Hf", "3g", 0.7492, 0, 0.5], ["Co", "1a", 0, 0, 0], ["Zn", "2d", "1/3", "2/3", 0.5]]}}, "values": {"formation_energy_eV_per_atom": -0.171, "energy_above_hull_meV_per_atom": 55, "cohesive_energy_eV_per_atom": 5.26, "band_gap_eV": 0.0, "states_at_fermi_level_per_eV_per_atom": 1.08, "unenhanced_sommerfeld_coefficient_mJ_per_K2_per_mol_of_atoms": 2.55, "density_g_per_cm3": 12.24, "volume_Å3_per_atom": 19.0, "magnetic_order": "ferromagnetic", "kind_of_order_is_decided_in_this_method": false, "net_moment_μB_per_formula_unit": 0.82, "formation_energy_with_spin_orbit_eV_per_atom": -0.176, "band_gap_with_spin_orbit_eV": 0.0, "states_at_fermi_level_with_spin_orbit_per_eV_per_atom": 1.1, "dimensions_of_bonding": 3, "is_polar": false, "nearest_neighbours_Å": {"Hf–Co": 2.53, "Hf–Zn": 2.88}, "neighbours": {"Hf1": "4 Zn at 2.88 Å, 1 Co at 3.11 Å and 8 Hf (4 at 3.17, 2 at 3.19 and 2 at 3.26 Å)", "Hf2": "2 Co at 2.53 Å (80° apart), 2 Zn at 2.98 Å and 10 Hf at 3.17 to 3.36 Å", "Co": "9 Hf (6 at 2.53 and 3 at 3.11 Å)", "Zn": "9 Hf (6 at 2.88 and 3 at 2.98 Å) and 2 Zn at 3.26 Å"}, "shortest_distances_of_other_pairs_Å": {"Co–Co": 3.26}, "lowest_mixture_of_other_formulas": [{"formula": "Hf2Zn", "space_group": "I4/mmm", "share_of_atoms": 0.667, "formation_energy_eV_per_atom": -0.202, "structure_is_from": "the Materials Project"}, {"formula": "HfCo", "space_group": "Pm-3m", "share_of_atoms": 0.222, "formation_energy_eV_per_atom": -0.412, "structure_is_from": "the Materials Project"}, {"formula": "Hf", "share_of_atoms": 0.111}], "energy_above_that_mixture_meV_per_atom": 55}, "notes_on_the_results": {"notes": ["The magnetic order is undecided, since a rougher run with opposed spins, which are slight within the atomic spheres, ended near or below parallel spins and wasn't followed up. DFT often gives a metal weak moments that the real one lacks, so this one's may not be real."]}, "run_times": {"relaxation_and_ground_state": ["The learned potential PET-OMat, first guess at the structure, which DFT may not use (9 atoms): 9 s on 4 vCPUs (AMD EPYC).", "r²SCAN single point, 7 runs (9 atoms): from 15 s (275 k-points, light settings) to 94 s (735 k-points, spin-polarised) on 4 vCPUs (AMD EPYC), summing to 4.7 min.", "r²SCAN single point, 3 runs (18 atoms, spin-polarised, light settings): from 30 s (150 k-points) to 2.0 min (198 k-points) on 16 vCPUs (AMD EPYC), summing to 3.6 min.", "r²SCAN relaxation, 2 runs (9 atoms, spin-polarised): 33 s (300 k-points, 5 steps) and 42 s (735 k-points, 4 steps) on 16 vCPUs (AMD EPYC).", "r²SCAN single point with band energies (9 atoms, 735 k-points, bands at 144 k-points, spin-polarised): 54 s on 16 vCPUs (AMD EPYC).", "r²SCAN single point with density of states (9 atoms, 144 k-points, 1,152-point k-mesh for the density of states, spin-polarised): 23 s on 16 vCPUs (AMD EPYC).", "r²SCAN+SOC single point with density of states (9 atoms, 144 k-points, 1,152-point k-mesh for the density of states): 58 s on 16 vCPUs (AMD EPYC).", "Together these used 2.2 vCPU-hours."]}}